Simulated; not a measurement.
{"material": "amorphous B₀.₈Al₀.₂O₁.₅ on monolayer WS₂", "family": "amorphous insulators on monolayer channels", "design": {"channel": "WS2", "host": "B", "guest": "Al", "share": 0.2, "nitrogen": 0}, "what": "one cell of amorphous B₀.₈Al₀.₂O₁.₅", "formula": "Al10B40O75", "method": "Quenched from the melt with the learned potential PET-MAD, which also gave the vibrations, and relaxed with its cell in r²SCAN (our DFT code). The gap with vibrations is from one snapshot, so its difference from the gap at rest is noisy. A gap is at Γ. It passes over one filled level for every 20 anions, and up to as many empty ones that are spread over fewer than ten atoms. The optical permittivity is from r²SCAN in VASP.", "check_against_measurements": {"summary": "This method failed its check, against 20 barriers for holes by photoemission on MoS₂ and WS₂ of one or more layers. A change of insulator was 1.31 eV off (root mean square), where 0.5 was allowed and predicting no change gives 1.28. The values were 1.0 eV off, and the worst, one each of TiO₂ and ZnO, 2.5 eV. Three changes of channel on silica were 0.95 eV off, against 0.57. Six conduction edges by internal photoemission were from 0.4 eV too low to 1.4 eV too high. These figures are from before hydrogen was tethered to the anions in the melt. The channel's gap, which the barrier for electrons subtracts, is unchecked, as are the density, the permittivity and the bonds.", "properties": {}}, "caveats": ["By our own rule, a cell is partly crystallised if its cations' strongest Bragg peak is over half a perfect crystal's. Glassy ones have 0.15 to 0.4 of it, and some lie between.", "The hybrid's gaps of these glasses can miss those of real films by about 2 eV either way. Silica's is 9.9 eV against a measured 8.9 (Afanas'ev and Stesmans, 2000)."], "quench_ps": 13.8, "partly_crystallised": false, "density_g_cm3": 1.885, "optical_permittivity_zz": 2.115, "gap_ev": {"r2scan": 5.596, "hse06": 6.737, "dielectric_dependent_pbe0": 9.769, "dielectric_dependent_pbe0_with_vibrations": 9.098}, "cations": {"Al": {"anions_around": 4.2, "median_bond_angstrom": 1.746}, "B": {"anions_around": 3.0, "median_bond_angstrom": 1.368}}, "largest_force_left_ev_angstrom": 0.029, "structure_from_learned_potential": {"lattice_angstrom": [[12.071, 0.0, 0.0], [0.0, 12.071, 0.0], [0.0, 0.0, 12.071]], "sites_fractional": [["B", 0.1219, 0.3833, 0.1359], ["O", 0.3975, 0.6771, 0.5312], ["O", 0.3446, 0.9438, 0.0092], ["O", 0.7426, 0.7925, 0.6485], ["O", 0.3971, 0.1615, 0.1966], ["O", 0.4947, 0.2938, 0.3793], ["O", 0.9926, 0.1301, 0.8035], ["B", 0.9443, 0.2971, 0.0015], ["O", 0.2211, 0.4568, 0.8215], ["O", 0.3185, 0.307, 0.9034], ["O", 0.9645, 0.825, 0.2369], ["O", 0.3, 0.0729, 0.8167], ["O", 0.8944, 0.8921, 0.7267], ["O", 0.1097, 0.3156, 0.367], ["B", 0.9496, 0.2355, 0.8004], ["O", 0.9173, 0.2944, 0.8907], ["B", 0.2867, 0.9877, 0.5886], ["B", 0.9865, 0.6437, 0.9518], ["B", 0.6624, 0.5698, 0.9163], ["B", 0.6686, 0.3678, 0.6121], ["O", 0.0318, 0.5403, 0.6059], ["B", 0.8829, 0.8888, 0.198], ["B", 0.0698, 0.4758, 0.5258], ["Al", 0.7012, 0.0339, 0.235], ["B", 0.5882, 0.2938, 0.4411], ["B", 0.8555, 0.3615, 0.675], ["B", 0.4274, 0.3799, 0.3447], ["O", 0.6599, 0.4813, 0.3456], ["O", 0.1877, 0.6427, 0.0003], ["Al", 0.9198, 0.4976, 0.1368], ["B", 0.8435, 0.7973, 0.6955], ["B", 0.5572, 0.1562, 0.8401], ["O", 0.0156, 0.214, 0.0393], ["O", 0.4903, 0.8994, 0.1464], ["B", 0.7542, 0.4577, 0.2871], ["B", 0.2434, 0.7061, 0.2681], ["Al", 0.4788, 0.4886, 0.0428], ["O", 0.2251, 0.123, 0.3331], ["O", 0.1231, 0.7804, 0.7061], ["O", 0.6183, 0.0869, 0.9131], ["B", 0.6334, 0.0806, 0.0208], ["O", 0.6878, 0.6327, 0.0061], ["Al", 0.297, 0.0671, 0.9573], ["O", 0.7746, 0.3312, 0.6019], ["B", 0.3955, 0.2811, 0.9794], ["O", 0.8972, 0.9238, 0.0763], ["Al", 0.963, 0.5709, 0.7247], ["O", 0.9105, 0.705, 0.7243], ["O", 0.6148, 0.7361, 0.1547], ["O", 0.3522, 0.5499, 0.031], ["B", 0.4202, 0.8802, 0.0524], ["B", 0.5631, 0.5357, 0.3726], ["O", 0.4621, 0.487, 0.3547], ["Al", 0.2819, 0.2271, 0.2555], ["Al", 0.5427, 0.3979, 0.8071], ["O", 0.8495, 0.468, 0.7209], ["O", 0.4892, 0.1069, 0.7677], ["O", 0.4083, 0.1649, 0.0017], ["O", 0.3031, 0.6903, 0.3618], ["B", 0.7321, 0.529, 0.7204], ["O", 0.5956, 0.0072, 0.3264], ["O", 0.5691, 0.5452, 0.1375], ["B", 0.9652, 0.0444, 0.8697], ["B", 0.201, 0.8021, 0.6275], ["O", 0.1375, 0.7484, 0.2763], ["O", 0.1141, 0.8573, 0.1127], ["O", 0.7263, 0.0235, 0.0673], ["O", 0.1843, 0.1145, 0.0333], ["B", 0.4588, 0.1479, 0.1102], ["Al", 0.0246, 0.8718, 0.0066], ["O", 0.2313, 0.0108, 0.4926], ["O", 0.0213, 0.5684, 0.8666], ["O", 0.9924, 0.7559, 0.9222], ["O", 0.5711, 0.4972, 0.9171], ["O", 0.8649, 0.0499, 0.9285], ["B", 0.0757, 0.8102, 0.2072], ["O", 0.1294, 0.3817, 0.551], ["O", 0.6813, 0.2424, 0.4077], ["Al", 0.0099, 0.8206, 0.7798], ["O", 0.7958, 0.926, 0.2489], ["B", 0.2147, 0.1105, 0.4425], ["O", 0.1689, 0.2746, 0.1511], ["O", 0.3619, 0.0619, 0.6304], ["B", 0.3041, 0.7055, 0.4743], ["O", 0.4644, 0.7764, 0.0203], ["O", 0.4084, 0.4214, 0.7717], ["O", 0.9017, 0.3761, 0.0646], ["B", 0.5085, 0.6802, 0.5135], ["O", 0.2127, 0.7374, 0.5344], ["B", 0.6263, 0.6335, 0.1032], ["O", 0.7257, 0.5799, 0.8252], ["O", 0.8169, 0.532, 0.2301], ["B", 0.7432, 0.2499, 0.3119], ["O", 0.7904, 0.3492, 0.2827], ["O", 0.6475, 0.4347, 0.7071], ["B", 0.5314, 0.7966, 0.1141], ["O", 0.5691, 0.1142, 0.1087], ["O", 0.0464, 0.496, 0.4125], ["O", 0.126, 0.4281, 0.0377], ["O", 0.5676, 0.6338, 0.4267], ["O", 0.7264, 0.5972, 0.6281], ["O", 0.7633, 0.1605, 0.2492], ["O", 0.5722, 0.7201, 0.5988], ["O", 0.9535, 0.6102, 0.0513], ["B", 0.8291, 0.0003, 0.0207], ["B", 0.6796, 0.7019, 0.6231], ["O", 0.5837, 0.3427, 0.5463], ["B", 0.5333, 0.9361, 0.3755], ["B", 0.3154, 0.3987, 0.8287], ["O", 0.2688, 0.8919, 0.6438], ["Al", 0.1562, 0.5211, 0.9289], ["O", 0.0589, 0.4379, 0.2207], ["O", 0.4593, 0.3461, 0.0418], ["O", 0.5795, 0.265, 0.8433], ["B", 0.0714, 0.4171, 0.3375], ["O", 0.2914, 0.6753, 0.17], ["O", 0.1844, 0.2, 0.5099], ["B", 0.1428, 0.2975, 0.4774], ["B", 0.1226, 0.1969, 0.0688], ["B", 0.2774, 0.6272, 0.0675], ["O", 0.3275, 0.3558, 0.3003], ["O", 0.0341, 0.9534, 0.8848], ["B", 0.381, 0.0794, 0.7403], ["O", 0.9351, 0.286, 0.6995], ["O", 0.4757, 0.8696, 0.4267]]}, "structure_after_r2scan": {"lattice_angstrom": [[12.089, 0.257, 0.098], [0.257, 12.228, 0.494], [0.098, 0.494, 11.361]], "sites_fractional": [["B", 0.1185, 0.3738, 0.1333], ["O", 0.4259, 0.673, 0.5313], ["O", 0.3941, 0.9791, 0.075], ["O", 0.7578, 0.8119, 0.594], ["O", 0.3985, 0.1713, 0.2151], ["O", 0.4651, 0.2851, 0.4118], ["O", 0.9912, 0.1336, 0.7816], ["B", 0.9488, 0.2929, 0.9884], ["O", 0.2215, 0.4873, 0.8004], ["O", 0.3203, 0.3286, 0.8841], ["O", 0.9576, 0.8123, 0.253], ["O", 0.331, 0.0528, 0.8366], ["O", 0.8961, 0.9023, 0.6947], ["O", 0.0888, 0.3036, 0.3897], ["B", 0.9512, 0.2404, 0.7771], ["O", 0.9185, 0.2948, 0.872], ["B", 0.3005, 0.9653, 0.6155], ["B", 0.9723, 0.6436, 0.9521], ["B", 0.6685, 0.575, 0.8998], ["B", 0.6702, 0.3845, 0.5969], ["O", 0.0514, 0.5495, 0.6021], ["B", 0.8708, 0.8745, 0.2099], ["B", 0.0853, 0.4784, 0.5269], ["Al", 0.6719, 0.0007, 0.259], ["B", 0.5679, 0.2816, 0.4597], ["B", 0.8598, 0.3799, 0.6452], ["B", 0.4023, 0.371, 0.3583], ["O", 0.6335, 0.435, 0.3356], ["O", 0.1719, 0.6437, 0.9984], ["Al", 0.9111, 0.4789, 0.1372], ["B", 0.8511, 0.8124, 0.6574], ["B", 0.5554, 0.1811, 0.8278], ["O", 0.0247, 0.2093, 0.0276], ["O", 0.5699, 0.9068, 0.1742], ["B", 0.7359, 0.4141, 0.2853], ["B", 0.2414, 0.6972, 0.2766], ["Al", 0.4765, 0.5054, 0.0328], ["O", 0.2234, 0.1163, 0.3654], ["O", 0.1306, 0.7813, 0.7183], ["O", 0.6094, 0.1037, 0.9082], ["B", 0.6315, 0.0944, 0.0224], ["O", 0.6988, 0.625, 0.9959], ["Al", 0.3174, 0.0713, 0.9814], ["O", 0.7773, 0.3581, 0.5702], ["B", 0.3908, 0.3029, 0.9728], ["O", 0.8884, 0.9203, 0.0807], ["Al", 0.9638, 0.582, 0.7114], ["O", 0.9147, 0.7175, 0.6988], ["O", 0.6576, 0.7188, 0.1624], ["O", 0.3541, 0.5764, 0.0095], ["B", 0.4652, 0.9014, 0.1088], ["B", 0.5467, 0.5088, 0.3547], ["O", 0.4411, 0.475, 0.3464], ["Al", 0.2751, 0.2202, 0.2751], ["Al", 0.5441, 0.421, 0.789], ["O", 0.8545, 0.4808, 0.6945], ["O", 0.4868, 0.1451, 0.7486], ["O", 0.4045, 0.1881, 0.0071], ["O", 0.3128, 0.6822, 0.3674], ["B", 0.7384, 0.5465, 0.6917], ["O", 0.5793, 0.9914, 0.3792], ["O", 0.5637, 0.5542, 0.1342], ["B", 0.9614, 0.0478, 0.8561], ["B", 0.2215, 0.7878, 0.647], ["O", 0.1358, 0.7396, 0.2954], ["O", 0.1049, 0.8473, 0.114], ["O", 0.7231, 0.0311, 0.0667], ["O", 0.1935, 0.1068, 0.0476], ["B", 0.4577, 0.163, 0.1198], ["Al", 0.0121, 0.8642, 0.0047], ["O", 0.2146, 0.0032, 0.5448], ["O", 0.011, 0.5747, 0.8629], ["O", 0.9742, 0.7567, 0.9198], ["O", 0.5746, 0.5119, 0.9026], ["O", 0.8634, 0.0584, 0.9213], ["B", 0.069, 0.7998, 0.2193], ["O", 0.1432, 0.3823, 0.5631], ["O", 0.6509, 0.215, 0.4253], ["Al", 0.0051, 0.8259, 0.7675], ["O", 0.778, 0.8986, 0.2622], ["B", 0.206, 0.1035, 0.4823], ["O", 0.1636, 0.264, 0.1582], ["O", 0.3836, 0.0351, 0.6376], ["B", 0.3232, 0.6975, 0.4842], ["O", 0.4775, 0.7913, 0.0891], ["O", 0.4115, 0.4553, 0.7507], ["O", 0.9055, 0.3687, 0.054], ["B", 0.5272, 0.674, 0.4783], ["O", 0.2353, 0.7222, 0.5556], ["B", 0.6407, 0.6258, 0.1015], ["O", 0.7311, 0.5919, 0.8016], ["O", 0.7998, 0.493, 0.2318], ["B", 0.7205, 0.2113, 0.328], ["O", 0.7727, 0.3065, 0.2862], ["O", 0.6527, 0.4597, 0.684], ["B", 0.5772, 0.7948, 0.148], ["O", 0.5675, 0.1269, 0.1158], ["O", 0.0556, 0.4944, 0.4069], ["O", 0.1333, 0.4229, 0.0289], ["O", 0.5685, 0.6064, 0.3966], ["O", 0.7371, 0.6183, 0.591], ["O", 0.7416, 0.1198, 0.2749], ["O", 0.6, 0.7479, 0.5146], ["O", 0.9399, 0.6024, 0.0578], ["B", 0.8238, 0.0048, 0.0201], ["B", 0.6989, 0.7249, 0.5659], ["O", 0.579, 0.3428, 0.5579], ["B", 0.4887, 0.9423, 0.402], ["B", 0.317, 0.4274, 0.8075], ["O", 0.301, 0.8617, 0.6671], ["Al", 0.151, 0.5312, 0.9191], ["O", 0.0484, 0.4238, 0.2183], ["O", 0.4501, 0.3667, 0.035], ["O", 0.5811, 0.2866, 0.8308], ["B", 0.0651, 0.407, 0.343], ["O", 0.2801, 0.6653, 0.1713], ["O", 0.1779, 0.1935, 0.5465], ["B", 0.1382, 0.2918, 0.5015], ["B", 0.1267, 0.1897, 0.0734], ["B", 0.2682, 0.6323, 0.0606], ["O", 0.3017, 0.3504, 0.3158], ["O", 0.0244, 0.9505, 0.8722], ["B", 0.3999, 0.0755, 0.7432], ["O", 0.9384, 0.2987, 0.6689], ["O", 0.4013, 0.8946, 0.4165]]}, "run_times": ["r²SCAN and HSE06 on the channel in our DFT code, 2 runs (3 to 12 atoms): 22 to 28 s each on 16 vCPUs (AMD EPYC, Intel Xeon).", "melt, quench and vibrations of the glass with PET-MAD, 6 runs (125 atoms): 2,141 to 2,921 s each on 4 vCPUs (AMD EPYC).", "r²SCAN relaxation of the glass in our DFT code, 6 runs (125 atoms): 354 to 1,582 s each on 16 vCPUs (AMD EPYC, Intel Xeon).", "levels of the glass in our DFT code, once with HSE06 and twice with dielectric-dependent PBE0, 6 runs (125 atoms): 179 to 398 s each on 16 vCPUs (AMD EPYC, Intel Xeon).", "melt and quench of the film with PET-MAD, 16 runs (152 atoms): 2,791 to 3,656 s each on 4 vCPUs (AMD EPYC).", "relaxation of the sheet on the film with PET-MAD and D3, 16 runs (188 atoms): 478 to 703 s each on 4 vCPUs (AMD EPYC).", "r²SCAN+rVV10 relaxation of the stack in our DFT code, 16 runs (188 atoms): 52 to 246 s each on 16 vCPUs (AMD EPYC, Intel Xeon)."]}